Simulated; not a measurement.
{"formula": "Rb5ErHfMo6O24", "space_group": "R-3c", "property": "electric field gradients and quadrupole couplings", "method": {"name": "r²SCAN", "program": "our DFT code", "known_error": "In our tests on 74 crystals, 83 quadrupole couplings of various elements lay typically 10% from the measured ones, and within 25% four times in five, though small ones can be far off."}, "notes": ["The gradients are for atoms at rest. Vzz is the tensor's principal value of largest size. A coupling is the size of eQVzz/h, for the isotope's tabulated quadrupole moment Q (Stone, IAEA, INDC(NDS)-0833, 2021). A site's number counts its element's sites in the structure's order.", "Spin–orbit coupling is left out, which can move the gradients at and beside Hf. In our tests it moved some heavy elements' by next to nothing, and Bi's in Bi₂Se₃ by over half.", "Any hyperfine field from the 4f moments of Er is left out.", "The remaining notes are on the crystal's structure and ground state.", "Er is calculated as trivalent, with its 4f electrons held in the core, so their moment and levels are left out. Its PAW file is pslibrary's, regenerated with an added f projector that was set by agreement with VASP.", "The gap in r²SCAN is usually too narrow, but the 4f levels that are left out, above all Pr's and Tb's, can really lie inside a wide gap, and make the real one narrower still."], "caution": "Some of these results are doubtful; see the notes after them.", "values": {"sites": {"Rb1": {"Vzz_1e21_V_per_m2": 4.51, "asymmetry": 0.0, "Vzz_axis": "along c", "isotope": "87Rb", "quadrupole_coupling_size_MHz": 14.6, "highest_NQR_line_MHz": 7.29}, "Rb2": {"Vzz_1e21_V_per_m2": 3.6, "asymmetry": 0.76, "Vzz_axis": "at 88° to its shortest bond (to O)", "isotope": "87Rb", "quadrupole_coupling_size_MHz": 11.6, "highest_NQR_line_MHz": 6.35}, "Er": {"Vzz_1e21_V_per_m2": null}, "Hf": {"Vzz_1e21_V_per_m2": -1.85, "asymmetry": 0.0, "isotope": "177Hf", "quadrupole_coupling_size_MHz": 151, "highest_NQR_line_MHz": 32.3}, "Mo": {"Vzz_1e21_V_per_m2": 3.42, "asymmetry": 0.22, "isotope": "95Mo", "quadrupole_coupling_size_MHz": 1.82, "highest_NQR_line_MHz": 0.54}, "O1": {"Vzz_1e21_V_per_m2": -1.8, "asymmetry": 0.48, "isotope": "17O", "quadrupole_coupling_size_MHz": 1.11, "highest_NQR_line_MHz": 0.321}, "O2": {"Vzz_1e21_V_per_m2": -2.32, "asymmetry": 0.55, "isotope": "17O", "quadrupole_coupling_size_MHz": 1.44, "highest_NQR_line_MHz": 0.409}, "O3": {"Vzz_1e21_V_per_m2": -2.48, "asymmetry": 0.9, "isotope": "17O", "quadrupole_coupling_size_MHz": 1.53, "highest_NQR_line_MHz": 0.412}, "O4": {"Vzz_1e21_V_per_m2": 3.39, "asymmetry": 0.53, "isotope": "17O", "quadrupole_coupling_size_MHz": 2.1, "highest_NQR_line_MHz": 0.6}}}, "structure": {"cell": {"a": 10.775, "c": 38.744}, "sites": [["Rb", "12c", 0, 0, 0.1467], ["Rb", "18e", 0.3894, 0, 0.25], ["Er", "6b", 0, 0, 0], ["Hf", "6a", 0, 0, 0.25], ["Mo", "36f", 0.0202, 0.3926, 0.367], ["O", "36f", 0.0017, 0.2727, 0.8427], ["O", "36f", 0.0231, 0.2509, 0.3877], ["O", "36f", 0.0366, 0.1779, 0.4647], ["O", "36f", 0.0793, 0.1806, 0.719]], "relaxed_in": "r²SCAN", "starting_structure": "a calculated one from the Materials Project"}, "ground_state": {"method": "r²SCAN", "program": "our DFT code", "energy_above_hull_meV_per_atom": 0, "magnetic_order_without_4f_moments": "none"}, "notes_on_the_results": {"notes": ["In 10²¹ V/m², Vzz comes out as −8.44 (asymmetry 0.00) at Er. That isn't given as a value, since the 4f electrons are frozen as a round shell, which leaves out their own gradient.", "Where the asymmetry is near 1, Vzz's sign and axis say little."]}, "run_times": {"this_property": ["Our DFT code, r²SCAN single point with electric field gradients (74 atoms, 36 k-points): 97 s on 16 vCPUs (Intel Xeon)."]}}